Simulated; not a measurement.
{"formula": "Ag2InAlO4", "space_group": "P-3m1", "property": "Seebeck coefficient against doping and temperature", "of": {"carriers": "holes"}, "method": {"name": "Boltzmann equation at a constant relaxation time, on HSE06's bands with spin–orbit coupling, as our own script fitted them to its levels and r²SCAN's", "program": "The DFT code and BoltzTraP2 26.3.1", "known_error": "In our only tests with gaps over 1 eV in r²SCAN, on three oxides and TiCoSb, whose gaps reach 2.2 eV, it fell short of all 14 measured coefficients, typically by a third. Our checks add no k-points between the lines that a note describes, so a value can occasionally be off by several times what they show, above all where many bands cross near an edge, as in a supercell."}, "notes": ["Each mass is that of one parabolic band with as many holes and the same conductivity or Seebeck coefficient.", "The values without an axis are for grains of all orientations side by side.", "While one sign of carrier conducts, the coefficient depends on how the relaxation time changes with energy, and not on its length. The second set of values has scattering in proportion to the density of states, which in doped crystals missed measurements by more, nearly always falling short, and sometimes had the wrong sign.", "Doping only moves the Fermi level in the static crystal's bands, which is crude at 10²¹ per cm³. Phonon drag and polarons are left out, and whether the crystal can be so doped or so heated isn't calculated.", "The remaining notes are on the crystal's structure and ground state.", "r²SCAN puts Cu's and Ag's filled d levels too high, so such a compound's gap is typically 0.8 to 1.5 eV too narrow, and can close."], "caution": "Some of these results are doubtful; see the notes after them.", "values": {"net_doping_per_cm3": [1e+18, 1e+19, 1e+20, 1e+21], "seebeck_coefficient_microvolt_per_K": {"300 K": [780, 582, 384, 184], "600 K": [828, 629, 431, 231], "900 K": [854, 655, 456, 256]}, "seebeck_coefficient_with_scattering_by_density_of_states_microvolt_per_K": {"300 K": [810, 612, 414, 220], "600 K": [858, 659, 460, 258], "900 K": [879, 681, 482, 281]}, "seebeck_coefficient_by_axis_microvolt_per_K": {"a": {"300 K": [782, 583, 385, 186], "600 K": [828, 630, 431, 230], "900 K": [854, 655, 457, 256]}, "c": {"300 K": [775, 577, 378, 180], "600 K": [828, 629, 431, 232], "900 K": [853, 654, 456, 255]}}, "conductivity_over_relaxation_time_1e18_per_ohm_m_s": {"300 K": [0.015, 0.15, 1.5, 15], "600 K": [0.015, 0.15, 1.5, 15], "900 K": [0.015, 0.15, 1.5, 15]}, "conductivity_over_relaxation_time_by_axis_1e18_per_ohm_m_s": {"a": {"300 K": [0.018, 0.18, 1.8, 18], "600 K": [0.018, 0.18, 1.8, 18], "900 K": [0.019, 0.19, 1.9, 19]}, "c": {"300 K": [0.0081, 0.081, 0.81, 7.8], "600 K": [0.0079, 0.079, 0.79, 7.9], "900 K": [0.0081, 0.081, 0.81, 8.1]}}, "fermi_level_below_the_valence_band_top_eV": {"300 K": [-0.18, -0.12, -0.06, 0.01], "600 K": [-0.4, -0.28, -0.16, -0.03], "900 K": [-0.62, -0.45, -0.27, -0.07]}, "conductivity_mass_in_electron_masses": {"300 K": [1.9, 1.9, 1.9, 1.9], "600 K": [1.9, 1.9, 1.9, 1.9], "900 K": [1.9, 1.9, 1.8, 1.8]}, "seebeck_mass_in_electron_masses": {"300 K": [9.2, 9.2, 9.1, 8.4], "600 K": [6.7, 6.7, 6.6, 6.2], "900 K": [5.4, 5.4, 5.4, 5.1]}, "highest_power_factor_over_relaxation_time_1e10_W_per_m_K2_s": {"300 K": 50, "600 K": 79, "900 K": 100}, "doping_at_that_power_factor_per_cm3": {"300 K": 1e+21, "600 K": 1e+21, "900 K": 1e+21}, "seebeck_coefficient_at_that_power_factor_microvolt_per_K": {"300 K": 184, "600 K": 231, "900 K": 256}, "gap_of_these_bands_eV": 2.03}, "structure": {"cell": {"a": 3.071, "c": 12.557}, "sites": [["Ag", "2d", "1/3", "2/3", 0.2604], ["In", "1a", 0, 0, 0], ["Al", "1b", 0, 0, 0.5], ["O", "2d", "1/3", "2/3", 0.094], ["O", "2d", "1/3", "2/3", 0.4279]], "relaxed_in": "r²SCAN", "starting_structure": "a calculated one from the Open Quantum Materials Database"}, "ground_state": {"method": "r²SCAN", "program": "dft", "energy_above_hull_meV_per_atom": 96, "magnetic_order": "none"}, "notes_on_the_results": {"notes": ["The bands are r²SCAN's, corrected by a fit to HSE06's own levels at 45 k-points. Near the edges the fit misses a point that is left out of it by about 1 meV, on average.", "The bands have a gap of 2.03 eV, against a gap of 1.14 eV in r²SCAN with spin–orbit coupling.", "The sums count the calculated bands' states within 1.2 eV of the band edges, with BoltzTraP2's limit on the Fermi function's argument (fd._FD_XMAX) set to 60. For the second set, our script finds the mean squared velocity at each energy in bins of 0.005 meV, on up to eight randomly shifted k-meshes.", "BoltzTraP2 interpolated the bands from 684 k-points that symmetry leaves distinct, and misses further points near the edges by about 1 meV. The crystal's lattice planes lie up to 12.6 Å apart, so each k-point near a band edge was put on a line of 12 across the zone, at right angles to those planes. As a check, the sums were repeated with lines of half as many, and with a Fourier series that is smoother from one line to the next, each time with other random shifts. That changes the given tables of Seebeck coefficients and conductivities by 2% or less, with a coefficient's size taken as at least 86 μV/K and at most 500.", "The highest power factor is sought among the dopings of 10¹⁷ to 10²¹ per cm³ that give the coefficient the carriers' own sign, and leave the Fermi level within 0.5 eV of the gap. At 300, 600 and 900 K it is still rising at one of those limits."]}, "run_times": {"this_property": ["r²SCAN+SOC single point with band energies, 4 runs (8 atoms, 144 k-points): from 6 s (bands at 28 k-points) to 15 s (bands at 170 k-points) on 16 vCPUs (AMD EPYC), summing to 45 s.", "r²SCAN+SOC single point with band energies (8 atoms, 144 k-points, bands at 14 k-points): 14 s on 4 vCPUs (AMD EPYC).", "Gaussian-process model of a hybrid's correction to the bands, 3 runs: 1 to 2 s each on 4 vCPUs, summing to 5 s.", "HSE06+SOC single point with band energies, 2 runs (8 atoms, 72 k-points, light settings): 40 s (bands at 13 k-points) and 50 s (bands at 18 k-points) on 16 vCPUs (AMD EPYC).", "r²SCAN+SOC single point with band energies, 2 runs (8 atoms, 144 k-points): 37 s (bands at 173 k-points) and 41 s (bands at 174 k-points) on 16 vCPUs (Intel Xeon).", "BoltzTraP2, band interpolation and Boltzmann transport, 3 runs (8 atoms, 4 bands): from 16 s to 22 s (both of those: 684 irreducible k-points) on 4 vCPUs (AMD EPYC), summing to 56 s.", "Together these used 62 vCPU-minutes."]}}